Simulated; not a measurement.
{"formula": "La3MgIn", "space_group": "C2/m", "property": "magnetic ground state among collinear orders", "method": {"name": "r²SCAN", "program": "dft", "known_error": "On metals with no moment on V to Ni or in an f shell in our tests, it told rightly whether a magnet has a net moment or is an antiferromagnet in 4 of 7, gave moments to 7 of 18 that have no magnetic order, and made weak magnets' moments several times too large. Its competing phases and elements may have used any of our builds. Put on one zero, their energies agreed within 0.13 meV per atom in nine of ten, but about one magnetic run in fifty ended in another state."}, "notes": ["The moments are spins alone, and a site's is that within a sphere whose radius is about 0.4 of its atom's shortest bond.", "A label such as La1 counts that element's sites, in the structure's order.", "r²SCAN can give a metal moments that are too large, or that the real one lacks, and can choose the wrong order."], "caution": "Some of these results are doubtful; see the notes after them.", "values": {"magnetic_order": "antiferromagnetic", "kind_of_order_is_decided_in_this_method": true, "net_moment_μB_per_formula_unit": 0.0, "site_moments_μB": {"La1": [0.08, -0.08]}, "list_of_orders": [{"order": "the ground state's order", "energy_meV_per_magnetic_atom": -24}, {"order": "parallel spins", "energy_meV_per_magnetic_atom": 0}, {"order": "no moments", "energy_meV_per_magnetic_atom": 14.5}]}, "structure": {"cell": {"a": 17.024, "b": 3.815, "c": 10.666, "beta": 109.85}, "sites": [["La", "4i", 0.0719, 0, 0.4185], ["La", "4i", 0.1475, 0, 0.0122], ["La", "4i", 0.2609, 0, 0.6626], ["Mg", "4i", 0.3915, 0, 0.2786], ["In", "4i", 0.4711, 0, 0.8537]], "relaxed_in": "r²SCAN", "starting_structure": "a calculated one from the Alexandria database"}, "ground_state": {"method": "r²SCAN", "program": "dft", "energy_above_hull_meV_per_atom": 76}, "notes_on_the_results": {"notes": ["By their coarse meshes of k-points, the list's energies can be several meV off.", "Spins are opposed in all of the La1–La1 pairs at 3.45 Å and in all at 3.81 Å.", "This is the lowest state found from seven collinear starts. The list's distances and energies, per magnetic atom, are from rougher runs with fewer k-points, on the structure relaxed from parallel spins. With the two compared states relaxed and with the full k-points, this state lies 30 meV per magnetic atom below parallel spins. The atoms that count as magnetic here are 1/3 of the La.", "In its magnetic order, a distortion strains the crystal by up to 0.3% and shifts atoms by up to 0.01 Å, which is averaged out in the structure that is given."]}}